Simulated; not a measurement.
{"conductor": "Mo (bcc)", "grain_boundary": "asymmetric 61.9° boundary (1 -5 5)/(-7 -1 1) (Σ17)", "guest": "O", "series": ["One O atom in each repeat of the asymmetric 61.9° boundary (1 -5 5)/(-7 -1 1) (Σ17) of Mo (bcc)"], "method_of_the_energies": "Plane-wave PAW DFT in our DFT code, at 0 K, without vibrations or spin–orbit coupling. The periodic cell has 276 atoms, and two boundaries about 15 Å apart, which an inversion makes alike. r²SCAN relaxed its atoms (to 0.015 eV/Å, on a coarser mesh, and without the program's test for saddles) and its third vector. The energies are single points on a mesh of 14 k-points in the whole zone, in a single layer along the normal, with a Gaussian smearing of 0.15 eV extrapolated to none, and with the search for lower electronic states on. Those in PBEsol and RPBE are on r²SCAN's structures, scaled evenly to each method's own bulk volume. The plane waves fade out smoothly around 540 eV in r²SCAN, 510 eV in PBEsol and 510 eV in RPBE. The segregation energy is the cost of moving the guest to the boundary from the perfect crystal, so a negative one favours the boundary. In the perfect crystal the guest has the lowest of 3 forms that r²SCAN relaxed, in holes that a learned potential proposed or in an atom's place. That cell is fixed, and has 144 sites and 64 k-points. Any of the host's atoms that are gained or lost count at the bulk's energy. The clean boundary has the same cutoffs and k-points.", "method_of_the_resistance": "Landauer transmission at zero bias between two semi-infinite perfect crystals, from plane-wave PAW DFT in our DFT code, in r²SCAN, PBEsol and LAK (the meta-GGA of Lebeda, Aschebrock and Kümmel), all on one structure. The junction's potential comes from a slab of 411 atoms, with about 15 Å or more of each crystal, k-points that span 38 Å or more, a Gaussian smearing of 0.1 eV and no search for lower electronic states. Each crystal's potential comes from a bulk run of its own. The plane waves fade out smoothly around 540 eV in r²SCAN, 510 eV in PBEsol and 570 eV in LAK. The conductance per area, G, is averaged over the electrons' energies at 300 K, with the atoms at rest, and is summed over 38 inequivalent k-points in r²SCAN, on a fixed mesh of 12×6. With G₁ and G₂ the perfect crystals' ballistic conductances, the specific resistance is 1/G − (1/G₁ + 1/G₂)/2, a formula that takes the arriving electrons' directions to be randomised. 1 fΩ m² is 10⁻¹⁵ Ω m². The junction is one boundary of the periodic cell, cut midway to the next on each side, and not relaxed again. The program's second, refined self-consistent run was left out.", "structure_found_by": "The clean boundary is the lowest that r²SCAN relaxed after a search on learned potentials. The learned potential PET-MAD relaxed one O atom in each of 236 of the boundary's holes, which gave 60 unlike sites that lie within 4 Å of its plane and beside a disturbed atom. This series takes that potential's three lowest, and others spread evenly over its ranks. This one was number 45 from the lowest, and r²SCAN relaxed it, with no annealing. The guests repeat with the cell.", "tests": "For three lone O and C atoms at such boundaries in Ru and Cu, finer meshes at the boundary changed the segregation energy by at most 0.025 eV (2.5%). A finer sum over k-points, with 15 Å of each crystal in place of 11, changed the added resistance by at most 3% of itself. Thicker grains weren't tested with a guest. Without one, grains about 1.7 times as thick changed the resistance by 7% in MoSi2, by 4% in Cu and by under 2% in seven other conductors. On 15 ordered grain boundaries in 11 conductors, 25 Å of each crystal in the slab changed the resistance by at most 0.5%. As a second code, SIESTA with TBtrans repeated 21 of our smaller general boundaries and faults in PBEsol, on the same structures and by the same formula. Of those, 9 had guests, and all were drawn at random. Our DFT code's whole resistance differed from SIESTA's by a median 0.9%, and by at most 19%.", "lab_check": "We found no usable measurement of what a known amount of an impurity adds to a boundary's resistance. On elemental metals' clean boundaries this method missed its lab check, as in earlier studies, since real polycrystals resisted up to several times as much. These energies haven't been compared with measurements.", "geometry": {"chosen": "At random, from the boundaries with unlike planes on the two sides that fit a small periodic cell, are turned by over 15° and lie over 10° from a symmetric one, leaving out those near Σ3 to Σ11. It stands for a general boundary, but isn't a draw from a real film's.", "lower grain": {"plane": "(1 -5 5)", "along_x": "[0 -1 -1]"}, "upper grain": {"plane": "(-7 -1 1)", "along_x": "[0 -1 -1]"}, "disorientation_deg": 61.9, "that_smallest_equivalent_rotation's_axis_from_the_boundary's_normal_deg": 37, "sigma": 17, "largest_strain_of_either_grain_in_the_plane_percent": 0.0, "r²SCAN_lattice_constants_A": [3.151, 3.151, 3.151]}, "guests_per_nm2": 0.71, "segregation_energy_eV": {"r²SCAN": -0.44, "PBEsol": -0.49, "RPBE": -0.42}, "resistance": {"r²SCAN": {"specific_resistance_fOhm_m2": 1.0, "conductance_per_fOhm_m2": 0.5457, "perfect_crystal's_ballistic_conductance_per_fOhm_m2": {"lower grain": 1.17, "upper grain": 1.24}, "percent_of_channels_reflected": {"lower grain": 53.3, "upper grain": 55.9}, "percent_that_must_reflect_for_want_of_a_channel_at_the_same_wavevector_of_this_cell": {"lower grain": 4.0, "upper grain": 9.0}, "change_in_the_resistance_on_every_other_k_point_percent": 0.0}, "PBEsol": {"specific_resistance_fOhm_m2": 0.953, "conductance_per_fOhm_m2": 0.5692, "perfect_crystal's_ballistic_conductance_per_fOhm_m2": {"lower grain": 1.21, "upper grain": 1.28}, "percent_of_channels_reflected": {"lower grain": 53.1, "upper grain": 55.4}, "percent_that_must_reflect_for_want_of_a_channel_at_the_same_wavevector_of_this_cell": {"lower grain": 4.0, "upper grain": 9.0}, "change_in_the_resistance_on_every_other_k_point_percent": 0.3}, "LAK": {"specific_resistance_fOhm_m2": 1.08, "conductance_per_fOhm_m2": 0.5167, "perfect_crystal's_ballistic_conductance_per_fOhm_m2": {"lower grain": 1.13, "upper grain": 1.2}, "percent_of_channels_reflected": {"lower grain": 54.3, "upper grain": 56.9}, "percent_that_must_reflect_for_want_of_a_channel_at_the_same_wavevector_of_this_cell": {"lower grain": 4.0, "upper grain": 10.0}, "change_in_the_resistance_on_every_other_k_point_percent": 0.5}}, "its_range_across_methods_as_percent_of_their_mean": 12.2, "resistivity_that_one_such_boundary_across_a_line_every_10_nm_would_add_uOhm_cm": {"r²SCAN": 10.0, "PBEsol": 9.53, "LAK": 10.8}, "the_clean_boundary": {"r²SCAN_energy_J_m2": 1.98, "specific_resistance_fOhm_m2": {"r²SCAN": 0.952, "PBEsol": 0.899, "LAK": 1.02}}, "added_resistance": {"fOhm_m2": {"r²SCAN": 0.049, "PBEsol": 0.054, "LAK": 0.051}, "as_percent_of_the_clean": {"r²SCAN": 5.1, "PBEsol": 6.0, "LAK": 5.0}, "agreement": "Every method has the resistance rise.", "fOhm_m2_on_every_other_k_point": {"r²SCAN": 0.047, "PBEsol": 0.059, "LAK": 0.042}}, "the_boundary": {"about": "In r²SCAN, against the perfect crystal with as many atoms. An atom is disturbed if its dozen or so nearest neighbours lie, as a root mean square, over 0.27 Å from their places on either side. Those counts, the distances and the holes are of the host's atoms alone. A guest's neighbours reach to 1.25 times its shortest bond to another element, allowing for the atoms' sizes.", "guests": [{"height_over_the_boundary's_plane_A": -3.7, "neighbours_A": [["Mo", 1.96], ["Mo", 1.97], ["Mo", 2.2], ["Mo", 2.22], ["Mo", 2.23], ["Mo", 2.24]], "Voronoi_volume_A3": 9.7, "Bader_charge_e": -1.29}], "the_guest_in_the_bulk": {"sort": "an added atom", "neighbours_A": [["Mo", 1.94], ["Mo", 1.94], ["Mo", 2.12], ["Mo", 2.2], ["Mo", 2.28], ["Mo", 2.42]], "Voronoi_volume_A3": 9.8, "Bader_charge_e": -1.28}, "farthest_that_a_host_atom_moved_A": 0.4, "with_the_guests": {"repeat's_area_A2": 141.8, "excess_volume_A3_per_A2": 0.25, "disturbed_atoms_per_nm2": 31.0, "thickness_of_their_layer_A": 7.2, "change_in_pairs_within_3.8_A_per_nm2": {"Mo–Mo": -6.3}, "shortest_distances_A": {"Mo–Mo": {"here": 2.39, "in_the_bulk": 2.73}}, "roomiest_hole's_distance_to_its_atoms_A": {"here": 2.18, "in_the_bulk": 1.76}}, "clean": {"repeat's_area_A2": 141.8, "excess_volume_A3_per_A2": 0.24, "disturbed_atoms_per_nm2": 29.6, "thickness_of_their_layer_A": 5.2, "change_in_pairs_within_3.8_A_per_nm2": {"Mo–Mo": -5.6}, "shortest_distances_A": {"Mo–Mo": {"here": 2.39, "in_the_bulk": 2.73}}, "roomiest_hole's_distance_to_its_atoms_A": {"here": 2.19, "in_the_bulk": 1.76}}}, "structure": {"repeat_in_the_plane_A": [[8.9117, 0.0, 0.0], [2.2279, 15.9106, 0.0]], "lower_crystal": {"fills_the_heights_below_A": -0.11, "vectors_A": [[-4.4558, 0.0, 0.0], [-2.2279, -15.9106, 0.0], [2.2279, 1.5599, 0.2206]], "atoms_A": [["Mo", 7.798, 7.955, 0.0]]}, "atoms_between_A": [["Mo", 7.803, 7.954, 0.0], ["Mo", 3.337, 7.956, 0.0], ["Mo", 10.025, 9.518, 0.251], ["Mo", 5.57, 9.526, 0.262], ["Mo", 7.8, 11.076, 0.491], ["Mo", 3.34, 11.077, 0.493], ["Mo", 10.026, 12.632, 0.725], ["Mo", 5.568, 12.629, 0.731], ["Mo", 7.798, 14.194, 0.916], ["Mo", 3.34, 14.197, 0.918], ["Mo", 5.568, 15.757, 1.096], ["Mo", 10.026, 15.756, 1.101], ["Mo", 1.114, 1.418, 1.285], ["Mo", 5.571, 1.411, 1.287], ["Mo", 3.345, 2.976, 1.487], ["Mo", 7.795, 2.974, 1.489], ["Mo", 5.57, 4.524, 1.72], ["Mo", 1.114, 4.535, 1.721], ["Mo", 3.342, 6.072, 1.958], ["Mo", 7.799, 6.071, 1.959], ["Mo", 5.569, 7.613, 2.187], ["Mo", 1.114, 7.639, 2.211], ["Mo", 7.805, 9.185, 2.443], ["Mo", 3.335, 9.187, 2.442], ["Mo", 5.572, 10.756, 2.688], ["Mo", 10.026, 10.767, 2.696], ["Mo", 7.807, 12.348, 2.939], ["Mo", 3.331, 12.347, 2.941], ["Mo", 10.025, 13.892, 3.133], ["Mo", 5.568, 13.914, 3.133], ["Mo", 7.8, 15.462, 3.304], ["Mo", 3.338, 15.464, 3.307], ["Mo", 7.8, 1.12, 3.472], ["Mo", 3.34, 1.134, 3.473], ["Mo", 5.571, 2.666, 3.679], ["Mo", 1.113, 2.691, 3.683], ["Mo", 3.332, 4.238, 3.943], ["Mo", 7.807, 4.233, 3.946], ["Mo", 5.571, 5.687, 4.212], ["Mo", 1.114, 5.777, 4.229], ["Mo", 3.317, 7.262, 4.395], ["Mo", 7.822, 7.262, 4.396], ["Mo", 5.569, 8.519, 4.606], ["Mo", 10.025, 8.909, 4.629], ["Mo", 7.801, 10.494, 4.878], ["Mo", 3.335, 10.496, 4.88], ["O", 5.576, 10.47, 4.895], ["Mo", 10.026, 12.021, 5.171], ["Mo", 5.566, 12.389, 5.307], ["Mo", 3.321, 13.65, 5.404], ["Mo", 7.816, 13.645, 5.405], ["Mo", 10.023, 15.171, 5.519], ["Mo", 5.568, 15.282, 5.522], ["Mo", 5.58, 0.837, 5.626], ["Mo", 1.103, 0.843, 5.628], ["Mo", 7.798, 2.422, 5.842], ["Mo", 3.339, 2.446, 5.849], ["Mo", 5.57, 3.977, 6.163], ["Mo", 1.112, 3.985, 6.163], ["Mo", 7.793, 5.474, 6.565], ["Mo", 3.346, 5.48, 6.567], ["Mo", 3.329, 8.43, 6.605], ["Mo", 7.808, 8.429, 6.607], ["Mo", 1.111, 6.977, 6.901], ["Mo", 5.57, 6.96, 6.957], ["Mo", 10.022, 10.061, 7.038], ["Mo", 5.569, 10.031, 7.054], ["Mo", 7.817, 11.728, 7.418], ["Mo", 3.32, 11.729, 7.419], ["Mo", 10.023, 13.395, 7.667], ["Mo", 5.567, 13.457, 7.691], ["Mo", 3.334, 15.029, 7.777], ["Mo", 7.804, 15.027, 7.778], ["Mo", 3.342, 0.674, 7.784], ["Mo", 7.796, 0.653, 7.786], ["Mo", 1.108, 2.096, 7.91], ["Mo", 5.572, 2.092, 7.91], ["Mo", 7.802, 3.53, 8.389], ["Mo", 3.335, 3.536, 8.395], ["Mo", 1.114, 5.006, 8.854], ["Mo", 3.358, 9.227, 8.859], ["Mo", 7.779, 9.226, 8.86], ["Mo", 5.57, 4.976, 8.873], ["Mo", 5.568, 11.269, 9.286], ["Mo", 10.024, 11.254, 9.306], ["Mo", 3.34, 6.576, 9.461], ["Mo", 7.798, 6.572, 9.464], ["Mo", 7.793, 13.308, 9.679], ["Mo", 3.342, 13.307, 9.679], ["Mo", 10.024, 15.433, 9.991], ["Mo", 5.565, 15.439, 9.998], ["Mo", 10.025, 8.713, 10.183], ["Mo", 5.569, 8.719, 10.188], ["Mo", 5.562, 1.988, 10.381], ["Mo", 1.111, 1.989, 10.385], ["Mo", 7.792, 10.938, 10.754], ["Mo", 3.343, 10.938, 10.755], ["Mo", 7.797, 4.207, 10.843], ["Mo", 3.337, 4.21, 10.844], ["Mo", 10.023, 13.103, 11.151], ["Mo", 5.568, 13.11, 11.16], ["Mo", 5.567, 6.318, 11.244], ["Mo", 1.109, 6.315, 11.246], ["Mo", 7.797, 15.313, 11.461], ["Mo", 3.338, 15.314, 11.461], ["Mo", 3.337, 8.43, 11.765], ["Mo", 7.795, 8.43, 11.766], ["Mo", 7.795, 1.615, 11.818], ["Mo", 3.339, 1.613, 11.821], ["Mo", 5.566, 10.603, 12.273], ["Mo", 10.022, 10.6, 12.275], ["Mo", 5.566, 3.826, 12.291], ["Mo", 1.111, 3.826, 12.294], ["Mo", 3.338, 12.808, 12.716], ["Mo", 7.794, 12.808, 12.716], ["Mo", 7.792, 5.993, 12.759], ["Mo", 3.338, 5.994, 12.759], ["Mo", 10.021, 15.021, 13.059], ["Mo", 5.565, 15.02, 13.06], ["Mo", 10.021, 8.138, 13.276], ["Mo", 5.565, 8.14, 13.277], ["Mo", 1.109, 1.291, 13.412], ["Mo", 5.565, 1.293, 13.412], ["Mo", 7.794, 10.309, 13.785], ["Mo", 3.337, 10.309, 13.785], ["Mo", 7.793, 3.474, 13.856], ["Mo", 3.338, 3.475, 13.858], ["Mo", 10.02, 12.506, 14.212], ["Mo", 5.565, 12.505, 14.214], ["Mo", 5.566, 5.659, 14.343], ["Mo", 1.109, 5.658, 14.344], ["Mo", 7.793, 14.715, 14.563], ["Mo", 3.337, 14.715, 14.564], ["Mo", 3.337, 7.83, 14.853], ["Mo", 7.793, 7.83, 14.853], ["Mo", 7.792, 0.997, 14.927], ["Mo", 3.337, 0.998, 14.928], ["Mo", 5.565, 10.004, 15.339], ["Mo", 10.02, 10.004, 15.34]], "upper_crystal": {"fills_the_heights_above_A": 15.358, "vectors_A": [[-4.4558, 0.0, 0.0], [2.228, -15.9106, 0.0], [0.0, -6.8634, 0.2206]], "atoms_A": [["Mo", 10.02, 3.161, 15.468]]}}, "run_times": ["relaxations of the guest in the boundary's holes, on the learned potential PET-MAD (276 atoms): 1,483 s on 32 vCPUs (AMD EPYC).", "r²SCAN relaxation of the boundary with its guest, in our DFT code (276 atoms): 24 s on one H200.", "r²SCAN single points of the grains' perfect crystals, in our DFT code (1 atoms): 9 s on one H200.", "r²SCAN relaxation of the clean boundary, in our DFT code (274 atoms): 12 s on one H200.", "relaxations of the guest in the perfect crystal's holes, on the learned potential PET-MAD (145 atoms): 72 s on 32 vCPUs (AMD EPYC).", "r²SCAN relaxation of the guest in the perfect crystal, in our DFT code, 3 runs (144 to 145 atoms): 22 to 33 s each on one H200.", "r²SCAN single point of the perfect supercell, in our DFT code, 2 runs (144 atoms): 8 to 79 s each on one H200.", "r²SCAN single point of the guest in the perfect crystal, in our DFT code (145 atoms): 90 s on one H200.", "PBEsol relaxation of the bulk, in our DFT code (1 atoms): 7 s on 16 vCPUs (AMD EPYC).", "PBEsol single point of the guest in the perfect crystal, in our DFT code (145 atoms): 57 s on one H200.", "PBEsol single point of the perfect supercell, in our DFT code (144 atoms): 38 s on one H200.", "RPBE relaxation of the bulk, in our DFT code (1 atoms): 9 s on 16 vCPUs (AMD EPYC).", "RPBE single point of the guest in the perfect crystal, in our DFT code (145 atoms): 58 s on one H200.", "RPBE single point of the perfect supercell, in our DFT code (144 atoms): 38 s on one H200.", "r²SCAN single point of the bicrystal with its guests, in our DFT code (276 atoms): 160 s on one H200.", "r²SCAN single points of the grains' perfect crystals, in our DFT code (1 atoms): 15 s on one H100.", "PBEsol single point of the bicrystal with its guests, in our DFT code (276 atoms): 82 s on one H200.", "PBEsol single points of the grains' perfect crystals, in our DFT code (1 atoms): 26 s on one H200.", "RPBE single point of the bicrystal with its guests, in our DFT code (276 atoms): 81 s on one H200.", "RPBE single points of the grains' perfect crystals, in our DFT code (1 atoms): 10 s on one H200.", "r²SCAN single point of the bicrystal, in our DFT code (274 atoms): 152 s on one H200.", "PBEsol single point of the bicrystal, in our DFT code (274 atoms): 77 s on one H200.", "RPBE single point of the bicrystal, in our DFT code (274 atoms): 82 s on one H200.", "r²SCAN transmission in our DFT code, 2 runs (410 to 411 atoms): 487 to 498 s each on one H200.", "PBEsol transmission in our DFT code, 2 runs (410 to 411 atoms): 430 to 431 s each on one H200.", "LAK transmission in our DFT code, 2 runs (410 to 411 atoms): 513 to 533 s each on one H200.", "r²SCAN relaxation of the boundary with its guests taken out again, in our DFT code (274 atoms): 31 s on one H200."]}